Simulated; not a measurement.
{"formula": "Fe2RuSi", "space_group": "F-43m", "property": "optical response and colour of a metal", "method": {"name": "r²SCAN", "program": "dft", "known_error": "In our tests on 21 metals, its reflectance near 633 nm missed the measured one by 4 percentage points in the median, but by 19 to 28 in copper, TiN and AuAl₂, and in an earlier test by 38 in VN."}, "notes": ["The spectrum is that of independent particles, without local fields or spin–orbit coupling. The free electrons' damping isn't calculated, but taken as 0.1 eV. The transitions between bands are smeared by 0.1 eV, and their lifetimes, which would smooth peaks and dips, are left out.", "A reflectance is a flat surface's at normal incidence, and the colour is that of its mirror reflection in daylight. They and ε are means over polarisations. The film is free-standing and has that mean ε, and the sunlight is AM1.5G. The sphere is far smaller than the wavelength, and a value for a range is a mean over photon energy. The dip is the lowest clear local minimum from 390 to 750 nm, and its place is only rough.", "These are the figures of the magnetic order that is given, and can change much with that order. The plasma energy and colour can be far off if the moments are false.", "The lowest plasmon is taken as the first energy at which ε₁ rises through zero with an ε₂ under 2, or under 5 if that zero is sharp. The strongest peak of energy loss can lie far higher. Over 8 eV ε₁ often grazes zero, so the plasmon can be many eV wide, and another zero could have counted. Its energy hasn't been tested against measurement.", "The remaining notes are on the crystal's structure and ground state.", "r²SCAN puts the magnetic metals Cr, Fe and Co too low in energy beside many of their compounds, so one that has been made can seem unstable, most of all where that element is among its competing phases.", "r²SCAN can give a metal moments that are too large, or that the real one lacks, and can choose the wrong order."], "values": {"unscreened_plasma_energy_of_free_electrons_eV": 4.72, "lowest_plasmon_eV": 20.78, "interband_onset_eV": null, "reflectance_percent": {"450 nm": 49, "550 nm": 65, "633 nm": 62, "650 nm": 59}, "permittivity_at_633_nm": {"ε1": 15, "ε2": 43}, "dip_in_reflectance": {"wavelength_nm": 410, "reflectance_percent": 45}, "interband_ε2": {"0.5 eV": 22, "0.75 eV": 19, "1 eV": 18, "1.25 eV": 28, "1.5 eV": 20, "2 eV": 44, "3 eV": 14, "5 eV": 9.0}, "colour_CIELAB": {"L*": 83, "a*": -4, "b*": 12, "C*": 13}, "sunlight_absorbed_by_an_opaque_piece_percent": 44, "daylight_through_a_10_nm_film_percent": 14, "absorption_of_a_small_sphere_in_water_um2_per_um3": {"400 to 700 nm": 12, "700 to 1350 nm": 4.3}, "mean_interband_ε2_from_800_to_2500_nm": 21}, "structure": {"cell": {"a": 5.763}, "sites": [["Fe", "4a", 0, 0, 0], ["Fe", "4c", 0.25, 0.25, 0.25], ["Ru", "4b", 0.5, 0.5, 0.5], ["Si", "4d", 0.75, 0.75, 0.75]], "relaxed_in": "r²SCAN", "starting_structure": "a calculated one from the Open Quantum Materials Database"}, "ground_state": {"method": "r²SCAN", "program": "dft", "energy_above_hull_meV_per_atom": 33, "magnetic_order": "ferromagnetic"}, "notes_on_the_results": {"notes": ["The mean ε₁ first rises through zero at 0.88 eV, but with an ε₂ of 22 that is too damped to count as a plasmon. The lowest zero that is sharp, or has little loss, is the plasmon at 20.78 eV.", "Up to 8 eV, the mean ε₂ of the transitions between bands has local peaks of 28 at 1.3 eV, 45 at 2.0 eV, 20 at 3.3 eV and 7.0 at 6.9 eV. It is already over 1 at 0.3 eV, the lowest energy that is looked at, so no onset is given. A clear window, in which it stays under 1 just above the plasmon, is looked for only where the plasmon lies under 5 eV.", "Between 0.5 and 5 eV, a small sphere of it in water absorbs with its most prominent peak at 2.76 eV, where its cross-section for each volume is 22 μm² per μm³ and ε is −1.1 + 13i. By 5 eV that cross-section has risen further, to 56. The sphere's plasmon needs ε₁ near −3.5 and a small ε₂."]}, "run_times": {"this_property": ["r²SCAN single point with independent-particle optics (4 atoms, 16×16×16 k-mesh, 62 bands, k·p interpolation between the k-points, spin-polarised): 72 s on 4 vCPUs (AMD EPYC)."]}}